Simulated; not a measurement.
{"formula": "Rb3V2Br9", "space_group": "P6_3/mmc", "property": "relaxed structure and formation energy", "method": {"name": "r²SCAN+U+rVV10 (U = 1 eV on V)", "program": "dft", "known_error": "On oxides and halides with a U in our tests, it missed measured formation enthalpies by 0.03 eV per atom and volumes by 2% on average. Its competing phases and elements may have used any of our builds. Put on one zero, their energies agreed within 0.13 meV per atom in nine of ten, but about one magnetic run in fifty ended in another state."}, "notes": ["A learned potential took the relaxation's first steps, and DFT finished it. No distortion of lower symmetry was looked for, except any that an order of spins or orbitals brings, so the crystal may be unstable against one.", "The hull is built from a list of measured and predicted phases of these elements, in the same method. Most of those were relaxed by a learned potential and then loosely by DFT, which in a few left the potential's cell as it was.", "The energies of the metals with a U, and of O₂, F₂ and Cl₂, each have a shift that is fitted to measured formation enthalpies.", "A label such as Rb1 counts that element's sites, in the structure's order.", "The formation energy is relative to bcc Rb, V's fitted energy and solid Br₂.", "In our tests on five chlorides and bromides, the gap in r²SCAN with a U was up to 1.5 eV too narrow.", "r²SCAN+U+rVV10 can choose the wrong magnetic order, or give one to a crystal that really has none."], "caution": "Some of these results are doubtful; see the notes after them.", "values": {"formation_energy_eV_per_atom": -1.499, "energy_above_hull_meV_per_atom": 0, "band_gap_eV": 0.93, "gap_is_direct": false, "least_direct_gap_eV": 1.15, "density_g_per_cm3": 4.15, "volume_Å3_per_atom": 30.82, "magnetic_order": "ferromagnetic", "kind_of_order_is_decided_in_this_method": false, "net_moment_μB_per_formula_unit": 4.0, "dimensions_of_bonding": 3, "is_polar": false, "nearest_neighbours_Å": {"V–Br": 2.46, "Rb–Br": 3.63}, "neighbours": {"Rb1": "12 Br (6 at 3.68 and 6 at 3.69 Å) [RbBr₁₂ anticuboctahedron]", "Rb2": "12 Br (3 at 3.63, 6 at 3.69 and 3 at 3.94 Å) [RbBr₁₂ cuboctahedron]", "V": "6 Br (3 at 2.46 and 3 at 2.66 Å) [VBr₆ octahedron, angles 83 to 95°]", "Br1": "2 V at 2.66 Å (80° apart) and 4 Rb (2 at 3.68 and 2 at 3.94 Å)", "Br2": "1 V at 2.46 Å and 4 Rb (1 at 3.63 and 3 at 3.69 Å)"}, "shortest_distances_of_other_pairs_Å": {"V–V": 3.42}, "lowest_mixture_of_other_formulas": [{"formula": "Rb3VBr6", "space_group": "R-3c", "share_of_atoms": 0.714, "formation_energy_eV_per_atom": -1.631, "structure_is_by_analogy": true}, {"formula": "VBr3", "space_group": "P-1", "share_of_atoms": 0.286, "formation_energy_eV_per_atom": -1.048, "structure_is_by_analogy": true}], "energy_above_that_mixture_meV_per_atom": -34}, "structure": {"cell": {"a": 7.358, "c": 18.409}, "sites": [["Rb", "2b", 0, 0, 0.25], ["Rb", "4f", "1/3", "2/3", 0.0733], ["V", "4f", "1/3", "2/3", 0.6572], ["Br", "6h", 0.5072, 0.0144, 0.25], ["Br", "12k", 0.1688, 0.3376, 0.5874]], "relaxed_in": "r²SCAN+U+rVV10 (U = 1 eV on V)", "before_relaxation": {"source": "a calculated one from the Materials Project", "space_group": "P6_3/mmc", "cell": {"a": 7.459, "c": 18.751}, "sites": [["Rb", "2b", 0, 0, 0.25], ["Rb", "4f", "1/3", "2/3", 0.0689], ["V", "4f", "1/3", "2/3", 0.6598], ["Br", "6h", 0.5096, 0.0192, 0.25], ["Br", "12k", 0.1714, 0.3428, 0.5896]]}}, "notes_on_the_results": {"notes": ["Another state ties with parallel spins, which are shown by convention.", "Through its 6 Br, V shares a face with 1 V. That count leaves out Rb.", "No other structure of this formula was found to lie lower.", "The magnetic order is undecided, since the lowest states are too close to rank with confidence.", "The gap depends on the order: in r²SCAN+U+rVV10 and on the same k-points, another state, with opposed spins and no net moment, has a gap that is 0.22 eV wider.", "Occupations of the d shells' natural orbitals, out of 1 for each spin, with U = 1 eV on V: V, majority 0.99 × 2, 0.31 × 2, 0.16 and minority 0.24 × 2, 0.10, 0.07 × 2.", "The electrons with a U may settle in several states, and this is the lowest that a search found in this cell.", "The band gap is indirect, from M to Γ. Both edges of the gap belong to the majority spin. The least direct gap within one spin lies at a point near k = (0.3, 0, 0). Here k is in the reciprocal axes of the conventional cell."]}, "run_times": {"relaxation_and_ground_state": ["r²SCAN+U+rVV10 single point, 16 runs (spin-polarised): from 13 s (28 atoms, 18 k-points) to 82 s (56 atoms, 36 k-points) on 16 vCPUs, summing to 7.3 min.", "r²SCAN+U+rVV10 single point, 3 runs (28 atoms, light settings): from 18 s to 31 s (both of those: 9 k-points, spin-polarised) on 4 vCPUs (AMD EPYC), summing to 78 s.", "r²SCAN+U+rVV10 search for the lowest filling of the orbitals, 2 runs (28 atoms, 4 k-points, spin-polarised, light settings): 41 s to 3.9 min each on 4 vCPUs (AMD EPYC).", "r²SCAN+U+rVV10 relaxation, 2 runs (28 atoms, spin-polarised): 23 s (18 k-points, 6 steps) and 32 s (32 k-points, 2 steps) on 16 vCPUs.", "r²SCAN+U+rVV10 single point with band energies, 2 runs (28 atoms, 72 k-points, spin-polarised): 30 s (bands at 18 k-points) and 45 s (bands at 38 k-points) on 16 vCPUs (AMD EPYC).", "Together these used 2.9 vCPU-hours."]}}